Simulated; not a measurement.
{"material": "amorphous Lu₀.₇Y₀.₃O₁.₂₉N₀.₁₄ on GaN", "family": "amorphous insulators on GaN and silicon carbide", "design": {"channel": "GaN", "host": "Lu", "guest": "Y", "share": 0.3, "nitrogen": 0.1}, "what": "one periodic stack of amorphous Lu₀.₇Y₀.₃O₁.₂₉N₀.₁₄ and GaN(0001), with two interfaces", "formula": "Ga120Lu30Y13H18N127O63", "method": "Quenched from the melt with the learned potential PET-MAD, and partly relaxed in r²SCAN with the channel's inner planes held. The barriers use this stack's line-up, HSE06 edges for the channel, and dielectric-dependent PBE0 edges for the vibrating glass. The channel is two mirrored halves, whose backs are capped with hydrogen and face each other across a gap.", "check_against_measurements": {"summary": "Barriers for holes were compared with 18 photoemission values from three groups, mostly of simple oxides on GaN. A change of insulator within one group's values was 0.63 eV off, against 1.03 eV for predicting no change, but among the metal oxides alone it was hardly better than predicting no change. Barriers for electrons failed the same check (1.6 eV off, no better than no change), and oxynitrides, the interface's own dipole and the other properties are unchecked.", "properties": {"barrier for holes": {"bar": "missed, with an error in a change of 0.63 eV, where 0.5 was allowed and predicting no change gives 1.03", "least_change_taken_as_resolved": "0.65 eV"}}, "failed": {"barrier for electrons": "an error in a change of 1.63 eV, against a bar of 0.50 and 1.60 for predicting no change"}}, "known_limit": "Against 12 measured cases on GaN and SiC, ten of this method's conduction edges were within about 0.8 eV, as often high as low. MgO's was about 3 eV too low, and that of an oxide of Al and Ti 1.5 eV too high. So a change in the barrier for electrons between insulators was no better than predicting none.", "caveats": ["By our own rule, a cell is partly crystallised if its cations' strongest Bragg peak is over half a perfect crystal's. Glassy ones have 0.15 to 0.4 of it, and some lie between.", "The hybrid's gaps of these glasses can miss those of real films by about 2 eV either way. Silica's is 9.9 eV against a measured 8.9 (Afanas'ev and Stesmans, 2000), and MgO's barriers on GaN are 2.3 eV for holes and 0.1 for electrons, against a measured 1.2 and 2.8 (Supardan and colleagues, 2019)."], "quench_ps": 13.8, "partly_crystallised": false, "strongest_bragg_peak_of_the_cations": 0.23, "barriers_ev": {"electrons": 1.229, "holes": -0.074}, "r2scan_gap_at_one_k_point_ev": 1.131, "largest_force_left_ev_angstrom": 0.083, "structure_from_learned_potential": {"lattice_angstrom": [[9.567, 5.524, 0.0], [-9.567, 5.524, 0.0], [0.0, 0.0, 47.402]], "sites_fractional": [["Ga", 0.009, 0.5013, 0.5903], ["Ga", 0.1624, 0.831, 0.593], ["Ga", 0.9957, 0.9999, 0.5941], ["Ga", 0.1699, 0.3325, 0.5836], ["Ga", 0.3357, 0.6681, 0.5926], ["Ga", 0.3463, 0.1716, 0.5942], ["Ga", 0.5032, 0.5039, 0.5925], ["Ga", 0.6687, 0.8319, 0.591], ["Ga", 0.497, 0.9958, 0.5921], ["Ga", 0.6856, 0.368, 0.5946], ["Ga", 0.8297, 0.6539, 0.5915], ["Ga", 0.8362, 0.1739, 0.5929], ["N", 0.1724, 0.6723, 0.5782], ["N", 0.3299, 0.999, 0.579], ["N", 0.1718, 0.1645, 0.58], ["N", 0.3354, 0.5016, 0.5777], ["N", 0.5023, 0.8327, 0.5781], ["N", 0.5062, 0.3385, 0.5794], ["N", 0.6686, 0.6661, 0.5773], ["N", 0.8348, 0.0053, 0.5787], ["N", 0.6664, 0.1767, 0.5821], ["N", 0.8486, 0.5025, 0.5747], ["N", 0.9954, 0.832, 0.58], ["N", 0.0034, 0.3325, 0.5768], ["Ga", 0.1674, 0.6679, 0.5372], ["Ga", 0.3325, 0.9994, 0.5376], ["Ga", 0.1673, 0.1636, 0.537], ["Ga", 0.336, 0.5026, 0.5362], ["Ga", 0.5005, 0.8334, 0.5371], ["Ga", 0.5014, 0.334, 0.5378], ["Ga", 0.6672, 0.6667, 0.5368], ["Ga", 0.8336, 0.0008, 0.5375], ["Ga", 0.6664, 0.169, 0.5388], ["Ga", 0.8342, 0.4998, 0.5354], ["Ga", 0.999, 0.8325, 0.538], ["Ga", 0.9982, 0.3332, 0.5358], ["N", 0.0, 0.5, 0.5236], ["N", 0.1667, 0.8333, 0.5236], ["N", 0.0, 0.0, 0.5236], ["N", 0.1667, 0.3333, 0.5236], ["N", 0.3333, 0.6667, 0.5236], ["N", 0.3333, 0.1667, 0.5236], ["N", 0.5, 0.5, 0.5236], ["N", 0.6667, 0.8333, 0.5236], ["N", 0.5, 0.0, 0.5236], ["N", 0.6667, 0.3333, 0.5236], ["N", 0.8333, 0.6667, 0.5236], ["N", 0.8333, 0.1667, 0.5236], ["Ga", 0.0, 0.5, 0.4823], ["Ga", 0.1667, 0.8333, 0.4823], ["Ga", 0.0, 0.0, 0.4823], ["Ga", 0.1667, 0.3333, 0.4823], ["Ga", 0.3333, 0.6667, 0.4823], ["Ga", 0.3333, 0.1667, 0.4823], ["Ga", 0.5, 0.5, 0.4823], ["Ga", 0.6667, 0.8333, 0.4823], ["Ga", 0.5, 0.0, 0.4823], ["Ga", 0.6667, 0.3333, 0.4823], ["Ga", 0.8333, 0.6667, 0.4823], ["Ga", 0.8333, 0.1667, 0.4823], ["N", 0.1667, 0.6667, 0.4688], ["N", 0.3333, 1.0, 0.4688], ["N", 0.1667, 0.1667, 0.4688], ["N", 0.3333, 0.5, 0.4688], ["N", 0.5, 0.8333, 0.4688], ["N", 0.5, 0.3333, 0.4688], ["N", 0.6667, 0.6667, 0.4688], ["N", 0.8333, 1.0, 0.4688], ["N", 0.6667, 0.1667, 0.4688], ["N", 0.8333, 0.5, 0.4688], ["N", 0.0, 0.8333, 0.4688], ["N", 1.0, 0.3333, 0.4688], ["Ga", 0.1667, 0.6667, 0.4275], ["Ga", 0.3333, 1.0, 0.4275], ["Ga", 0.1667, 0.1667, 0.4275], ["Ga", 0.3333, 0.5, 0.4275], ["Ga", 0.5, 0.8333, 0.4275], ["Ga", 0.5, 0.3333, 0.4275], ["Ga", 0.6667, 0.6667, 0.4275], ["Ga", 0.8333, 1.0, 0.4275], ["Ga", 0.6667, 0.1667, 0.4275], ["Ga", 0.8333, 0.5, 0.4275], ["Ga", 0.0, 0.8333, 0.4275], ["Ga", 1.0, 0.3333, 0.4275], ["N", 0.0, 0.5, 0.414], ["N", 0.1667, 0.8333, 0.414], ["N", 0.0, 0.0, 0.414], ["N", 0.1667, 0.3333, 0.414], ["N", 0.3333, 0.6667, 0.414], ["N", 0.3333, 0.1667, 0.414], ["N", 0.5, 0.5, 0.414], ["N", 0.6667, 0.8333, 0.414], ["N", 0.5, 0.0, 0.414], ["N", 0.6667, 0.3333, 0.414], ["N", 0.8333, 0.6667, 0.414], ["N", 0.8333, 0.1667, 0.414], ["Ga", 0.0, 0.5, 0.3727], ["Ga", 0.1667, 0.8333, 0.3727], ["Ga", 0.0, 0.0, 0.3727], ["Ga", 0.1667, 0.3333, 0.3727], ["Ga", 0.3333, 0.6667, 0.3727], ["Ga", 0.3333, 0.1667, 0.3727], ["Ga", 0.5, 0.5, 0.3727], ["Ga", 0.6667, 0.8333, 0.3727], ["Ga", 0.5, 0.0, 0.3727], ["Ga", 0.6667, 0.3333, 0.3727], ["Ga", 0.8333, 0.6667, 0.3727], ["Ga", 0.8333, 0.1667, 0.3727], ["N", 0.1667, 0.6667, 0.3592], ["N", 0.3333, 1.0, 0.3592], ["N", 0.1667, 0.1667, 0.3592], ["N", 0.3333, 0.5, 0.3592], ["N", 0.5, 0.8333, 0.3592], ["N", 0.5, 0.3333, 0.3592], ["N", 0.6667, 0.6667, 0.3592], ["N", 0.8333, 1.0, 0.3592], ["N", 0.6667, 0.1667, 0.3592], ["N", 0.8333, 0.5, 0.3592], ["N", 0.0, 0.8333, 0.3592], ["N", 1.0, 0.3333, 0.3592], ["H", 0.3333, 1.0, 0.3377], ["H", 0.1667, 0.1667, 0.3377], ["H", 0.3333, 0.5, 0.3377], ["H", 0.5, 0.8333, 0.3377], ["H", 0.6667, 0.6667, 0.3377], ["H", 0.6667, 0.1667, 0.3377], ["H", 0.8333, 0.5, 0.3377], ["H", 0.0, 0.8333, 0.3377], ["H", 1.0, 0.3333, 0.3377], ["Ga", 0.0031, 0.5036, 0.0001], ["Ga", 0.1678, 0.8378, 0.0076], ["Ga", 0.0059, 0.0103, 0.9993], ["Ga", 0.1614, 0.3331, 0.0006], ["Ga", 0.3366, 0.6707, 0.002], ["Ga", 0.3354, 0.1779, 0.9965], ["Ga", 0.4988, 0.5034, 0.0086], ["Ga", 0.6638, 0.8359, 0.9986], ["Ga", 0.4955, 0.9968, 0.001], ["Ga", 0.6708, 0.3448, 0.999], ["Ga", 0.8332, 0.6707, 0.0034], ["Ga", 0.8308, 0.1689, 0.9905], ["N", 0.1692, 0.6711, 0.0147], ["N", 0.3326, 0.0096, 0.0131], ["N", 0.1712, 0.1721, 0.0136], ["N", 0.3298, 0.4996, 0.0149], ["N", 0.5016, 0.8355, 0.015], ["N", 0.5014, 0.3366, 0.0138], ["N", 0.6651, 0.6711, 0.015], ["N", 0.8336, 0.0042, 0.011], ["N", 0.6647, 0.1711, 0.0107], ["N", 0.8371, 0.5044, 0.0142], ["N", 0.0019, 0.8408, 0.0145], ["N", 0.9934, 0.332, 0.0124], ["Ga", 0.1664, 0.6653, 0.056], ["Ga", 0.3354, 0.0035, 0.0553], ["Ga", 0.1677, 0.1672, 0.0545], ["Ga", 0.3307, 0.4991, 0.0562], ["Ga", 0.5012, 0.8339, 0.0554], ["Ga", 0.5002, 0.3312, 0.0554], ["Ga", 0.6677, 0.6694, 0.0562], ["Ga", 0.8334, 0.0023, 0.0529], ["Ga", 0.6686, 0.1677, 0.053], ["Ga", 0.8337, 0.4994, 0.0551], ["Ga", 0.9994, 0.8353, 0.056], ["Ga", 0.997, 0.3313, 0.0536], ["N", 0.0, 0.5, 0.0683], ["N", 0.1667, 0.8333, 0.0683], ["N", 0.0, 0.0, 0.0683], ["N", 0.1667, 0.3333, 0.0683], ["N", 0.3333, 0.6667, 0.0683], ["N", 0.3333, 0.1667, 0.0683], ["N", 0.5, 0.5, 0.0683], ["N", 0.6667, 0.8333, 0.0683], ["N", 0.5, 0.0, 0.0683], ["N", 0.6667, 0.3333, 0.0683], ["N", 0.8333, 0.6667, 0.0683], ["N", 0.8333, 0.1667, 0.0683], ["Ga", 0.0, 0.5, 0.1096], ["Ga", 0.1667, 0.8333, 0.1096], ["Ga", 0.0, 0.0, 0.1096], ["Ga", 0.1667, 0.3333, 0.1096], ["Ga", 0.3333, 0.6667, 0.1096], ["Ga", 0.3333, 0.1667, 0.1096], ["Ga", 0.5, 0.5, 0.1096], ["Ga", 0.6667, 0.8333, 0.1096], ["Ga", 0.5, 0.0, 0.1096], ["Ga", 0.6667, 0.3333, 0.1096], ["Ga", 0.8333, 0.6667, 0.1096], ["Ga", 0.8333, 0.1667, 0.1096], ["N", 0.1667, 0.6667, 0.1231], ["N", 0.3333, 1.0, 0.1231], ["N", 0.1667, 0.1667, 0.1231], ["N", 0.3333, 0.5, 0.1231], ["N", 0.5, 0.8333, 0.1231], ["N", 0.5, 0.3333, 0.1231], ["N", 0.6667, 0.6667, 0.1231], ["N", 0.8333, 1.0, 0.1231], ["N", 0.6667, 0.1667, 0.1231], ["N", 0.8333, 0.5, 0.1231], ["N", 0.0, 0.8333, 0.1231], ["N", 1.0, 0.3333, 0.1231], ["Ga", 0.1667, 0.6667, 0.1644], ["Ga", 0.3333, 1.0, 0.1644], ["Ga", 0.1667, 0.1667, 0.1644], ["Ga", 0.3333, 0.5, 0.1644], ["Ga", 0.5, 0.8333, 0.1644], ["Ga", 0.5, 0.3333, 0.1644], ["Ga", 0.6667, 0.6667, 0.1644], ["Ga", 0.8333, 1.0, 0.1644], ["Ga", 0.6667, 0.1667, 0.1644], ["Ga", 0.8333, 0.5, 0.1644], ["Ga", 0.0, 0.8333, 0.1644], ["Ga", 1.0, 0.3333, 0.1644], ["N", 0.0, 0.5, 0.1779], ["N", 0.1667, 0.8333, 0.1779], ["N", 0.0, 0.0, 0.1779], ["N", 0.1667, 0.3333, 0.1779], ["N", 0.3333, 0.6667, 0.1779], ["N", 0.3333, 0.1667, 0.1779], ["N", 0.5, 0.5, 0.1779], ["N", 0.6667, 0.8333, 0.1779], ["N", 0.5, 0.0, 0.1779], ["N", 0.6667, 0.3333, 0.1779], ["N", 0.8333, 0.6667, 0.1779], ["N", 0.8333, 0.1667, 0.1779], ["Ga", 0.0, 0.5, 0.2192], ["Ga", 0.1667, 0.8333, 0.2192], ["Ga", 0.0, 0.0, 0.2192], ["Ga", 0.1667, 0.3333, 0.2192], ["Ga", 0.3333, 0.6667, 0.2192], ["Ga", 0.3333, 0.1667, 0.2192], ["Ga", 0.5, 0.5, 0.2192], ["Ga", 0.6667, 0.8333, 0.2192], ["Ga", 0.5, 0.0, 0.2192], ["Ga", 0.6667, 0.3333, 0.2192], ["Ga", 0.8333, 0.6667, 0.2192], ["Ga", 0.8333, 0.1667, 0.2192], ["N", 0.1667, 0.6667, 0.2327], ["N", 0.3333, 1.0, 0.2327], ["N", 0.1667, 0.1667, 0.2327], ["N", 0.3333, 0.5, 0.2327], ["N", 0.5, 0.8333, 0.2327], ["N", 0.5, 0.3333, 0.2327], ["N", 0.6667, 0.6667, 0.2327], ["N", 0.8333, 1.0, 0.2327], ["N", 0.6667, 0.1667, 0.2327], ["N", 0.8333, 0.5, 0.2327], ["N", 0.0, 0.8333, 0.2327], ["N", 1.0, 0.3333, 0.2327], ["H", 0.3333, 1.0, 0.2542], ["H", 0.1667, 0.1667, 0.2542], ["H", 0.3333, 0.5, 0.2542], ["H", 0.5, 0.8333, 0.2542], ["H", 0.6667, 0.6667, 0.2542], ["H", 0.6667, 0.1667, 0.2542], ["H", 0.8333, 0.5, 0.2542], ["H", 0.0, 0.8333, 0.2542], ["H", 1.0, 0.3333, 0.2542], ["N", 0.511, 0.4173, 0.7888], ["Y", 0.8381, 0.6101, 0.8166], ["O", 0.3293, 0.983, 0.6779], ["O", 0.9357, 0.4972, 0.8979], ["Y", 0.8507, 0.8559, 0.9411], ["O", 0.3453, 0.2653, 0.7265], ["Lu", 0.7201, 0.3975, 0.8789], ["O", 0.2329, 0.1568, 0.8203], ["O", 0.165, 0.0118, 0.7565], ["O", 0.3309, 0.8082, 0.7949], ["O", 0.6798, 0.5391, 0.8513], ["O", 0.0007, 0.0127, 0.6333], ["Lu", 0.4974, 0.0856, 0.8765], ["O", 0.3164, 0.6452, 0.6306], ["O", 0.6842, 0.4978, 0.7388], ["Lu", 0.7473, 0.1869, 0.7088], ["Lu", 0.6114, 0.8364, 0.7106], ["O", 0.9725, 0.7125, 0.8549], ["Lu", 0.1853, 0.5117, 0.9394], ["Lu", 0.3763, 0.5451, 0.6615], ["O", 0.6417, 0.03, 0.6768], ["O", 0.9743, 0.7705, 0.9136], ["O", 0.7817, 0.883, 0.8993], ["Lu", 0.7527, 0.2142, 0.827], ["O", 0.7616, 0.2166, 0.8704], ["Lu", 0.1748, 0.0126, 0.6528], ["O", 0.548, 0.5628, 0.6857], ["Y", 0.7171, 0.8695, 0.8309], ["Lu", 0.9536, 0.6003, 0.652], ["O", 0.6482, 0.814, 0.9601], ["N", 0.5351, 0.2551, 0.904], ["O", 0.8335, 0.6877, 0.9659], ["O", 0.1145, 0.2684, 0.7576], ["Lu", 0.9185, 0.8373, 0.706], ["O", 0.4573, 0.9533, 0.6296], ["Lu", 0.4694, 0.3645, 0.833], ["O", 0.1536, 0.3333, 0.9622], ["O", 0.4572, 0.9592, 0.9635], ["Lu", 0.091, 0.2117, 0.8463], ["N", 0.0265, 0.7919, 0.7992], ["O", 0.668, 0.0132, 0.7371], ["O", 0.8136, 0.4037, 0.8015], ["Lu", 0.2678, 0.6176, 0.7183], ["O", 0.9594, 0.2493, 0.817], ["Lu", 0.1155, 0.6834, 0.8826], ["O", 0.363, 0.1653, 0.6334], ["Lu", 0.3018, 0.7915, 0.6578], ["O", 0.3434, 0.4361, 0.9162], ["Y", 0.1212, 0.9277, 0.8348], ["Y", 0.2873, 0.2264, 0.7739], ["Lu", 0.8234, 0.7287, 0.882], ["O", 0.2953, 0.9119, 0.8596], ["O", 0.8614, 0.396, 0.6837], ["O", 0.7648, 0.8435, 0.6819], ["Y", 0.8765, 0.5604, 0.9377], ["O", 0.3027, 0.3857, 0.8517], ["O", 0.5555, 0.2173, 0.6998], ["Lu", 0.6908, 0.6552, 0.6519], ["O", 0.2177, 0.6165, 0.8535], ["O", 0.9417, 0.9675, 0.8434], ["Lu", 0.9225, 0.544, 0.7189], ["O", 0.8546, 0.6518, 0.6844], ["O", 0.5746, 0.2467, 0.842], ["O", 0.0315, 0.5361, 0.9621], ["O", 0.6232, 0.9929, 0.8155], ["O", 0.8249, 0.3354, 0.7448], ["Lu", 0.3297, 0.0526, 0.7213], ["Lu", 0.4832, 0.8218, 0.9356], ["O", 0.3587, 0.2225, 0.9584], ["Y", 0.1609, 0.7738, 0.7665], ["O", 0.4696, 0.684, 0.7434], ["O", 0.7752, 0.8151, 0.7395], ["O", 0.4923, 0.5119, 0.6304], ["Y", 0.1727, 0.2047, 0.9317], ["O", 0.0325, 0.0252, 0.9605], ["Lu", 0.3534, 0.5604, 0.8762], ["O", 0.1181, 0.6435, 0.6881], ["Lu", 0.5202, 0.1184, 0.6581], ["O", 0.3407, 0.6541, 0.9644], ["Lu", 0.9467, 0.8792, 0.7698], ["N", 0.572, 0.0023, 0.9077], ["O", 0.1291, 0.8097, 0.6338], ["Lu", 0.8045, 0.0083, 0.6538], ["N", 0.2081, 0.4203, 0.6907], ["Y", 0.5957, 0.155, 0.9421], ["O", 0.5193, 0.7298, 0.8516], ["O", 0.8641, 0.1952, 0.631], ["Lu", 0.1309, 0.2274, 0.7131], ["Lu", 0.5373, 0.3959, 0.7069], ["O", 0.9277, 0.1663, 0.6924], ["O", 0.6852, 0.8225, 0.629], ["Lu", 0.3787, 0.8007, 0.8359], ["Y", 0.5057, 0.9529, 0.7678], ["O", 0.703, 0.5511, 0.9093], ["O", 0.2882, 0.6741, 0.9084], ["N", 0.8039, 0.1597, 0.9511], ["N", 0.7642, 0.534, 0.6252], ["Y", 0.8126, 0.1032, 0.9042], ["O", 0.3331, 0.8662, 0.7356], ["O", 0.0969, 0.5603, 0.7502], ["O", 0.7453, 0.7489, 0.7974], ["O", 0.0483, 0.1899, 0.8926], ["Lu", 0.6465, 0.34, 0.7693], ["Lu", 0.6055, 0.6236, 0.7628], ["Y", 0.0106, 0.3537, 0.6634], ["O", 0.1159, 0.0294, 0.6954], ["O", 0.0256, 0.4896, 0.6284], ["O", 0.478, 0.1361, 0.763], ["Y", 0.9919, 0.3603, 0.7739], ["Lu", 0.5155, 0.4009, 0.9304], ["O", 0.9765, 0.7428, 0.7398], ["O", 0.4165, 0.7305, 0.6858], ["O", 0.6703, 0.3786, 0.9603]]}, "structure_after_r2scan": {"lattice_angstrom": [[9.567, 5.524, 0.0], [-9.567, 5.524, 0.0], [0.0, 0.0, 47.402]], "sites_fractional": [["Ga", 0.0071, 0.4978, 0.5903], ["Ga", 0.1612, 0.8276, 0.593], ["Ga", 0.9947, 0.9977, 0.5938], ["Ga", 0.1683, 0.3311, 0.5842], ["Ga", 0.3348, 0.6655, 0.5928], ["Ga", 0.344, 0.1685, 0.5939], ["Ga", 0.501, 0.5004, 0.5926], ["Ga", 0.6677, 0.8282, 0.5909], ["Ga", 0.4945, 0.9923, 0.5922], ["Ga", 0.6846, 0.3664, 0.5946], ["Ga", 0.8286, 0.6516, 0.5914], ["Ga", 0.8347, 0.1702, 0.5928], ["N", 0.1712, 0.6691, 0.5783], ["N", 0.3282, 0.9962, 0.5788], ["N", 0.1706, 0.1631, 0.5798], ["N", 0.3344, 0.4995, 0.5776], ["N", 0.5015, 0.8302, 0.5781], ["N", 0.5051, 0.3357, 0.5793], ["N", 0.6668, 0.6622, 0.5772], ["N", 0.8333, 0.0021, 0.5785], ["N", 0.6648, 0.1736, 0.5821], ["N", 0.8477, 0.5003, 0.5746], ["N", 0.9949, 0.8299, 0.5799], ["N", 0.0016, 0.3296, 0.5767], ["Ga", 0.1674, 0.6676, 0.5374], ["Ga", 0.3322, 0.999, 0.5378], ["Ga", 0.1673, 0.1637, 0.5372], ["Ga", 0.3357, 0.5023, 0.5364], ["Ga", 0.5004, 0.833, 0.5373], ["Ga", 0.5014, 0.3338, 0.538], ["Ga", 0.6669, 0.6662, 0.5369], ["Ga", 0.8333, 0.0004, 0.5376], ["Ga", 0.6661, 0.1689, 0.5391], ["Ga", 0.8343, 0.4996, 0.5355], ["Ga", 0.9989, 0.8321, 0.5381], ["Ga", 0.9982, 0.333, 0.5359], ["N", 0.0, 0.5, 0.5236], ["N", 0.1667, 0.8333, 0.5236], ["N", 0.0, 0.0, 0.5236], ["N", 0.1667, 0.3333, 0.5236], ["N", 0.3333, 0.6667, 0.5236], ["N", 0.3333, 0.1667, 0.5236], ["N", 0.5, 0.5, 0.5236], ["N", 0.6667, 0.8333, 0.5236], ["N", 0.5, 0.0, 0.5236], ["N", 0.6667, 0.3333, 0.5236], ["N", 0.8333, 0.6667, 0.5236], ["N", 0.8333, 0.1667, 0.5236], ["Ga", 0.0, 0.5, 0.4823], ["Ga", 0.1667, 0.8333, 0.4823], ["Ga", 0.0, 0.0, 0.4823], ["Ga", 0.1667, 0.3333, 0.4823], ["Ga", 0.3333, 0.6667, 0.4823], ["Ga", 0.3333, 0.1667, 0.4823], ["Ga", 0.5, 0.5, 0.4823], ["Ga", 0.6667, 0.8333, 0.4823], ["Ga", 0.5, 0.0, 0.4823], ["Ga", 0.6667, 0.3333, 0.4823], ["Ga", 0.8333, 0.6667, 0.4823], ["Ga", 0.8333, 0.1667, 0.4823], ["N", 0.1667, 0.6667, 0.4688], ["N", 0.3333, 1.0, 0.4688], ["N", 0.1667, 0.1667, 0.4688], ["N", 0.3333, 0.5, 0.4688], ["N", 0.5, 0.8333, 0.4688], ["N", 0.5, 0.3333, 0.4688], ["N", 0.6667, 0.6667, 0.4688], ["N", 0.8333, 1.0, 0.4688], ["N", 0.6667, 0.1667, 0.4688], ["N", 0.8333, 0.5, 0.4688], ["N", 0.0, 0.8333, 0.4688], ["N", 1.0, 0.3333, 0.4688], ["Ga", 0.1667, 0.6667, 0.4275], ["Ga", 0.3333, 1.0, 0.4275], ["Ga", 0.1667, 0.1667, 0.4275], ["Ga", 0.3333, 0.5, 0.4275], ["Ga", 0.5, 0.8333, 0.4275], ["Ga", 0.5, 0.3333, 0.4275], ["Ga", 0.6667, 0.6667, 0.4275], ["Ga", 0.8333, 1.0, 0.4275], ["Ga", 0.6667, 0.1667, 0.4275], ["Ga", 0.8333, 0.5, 0.4275], ["Ga", 0.0, 0.8333, 0.4275], ["Ga", 1.0, 0.3333, 0.4275], ["N", 0.0, 0.5, 0.414], ["N", 0.1667, 0.8333, 0.414], ["N", 0.0, 0.0, 0.414], ["N", 0.1667, 0.3333, 0.414], ["N", 0.3333, 0.6667, 0.414], ["N", 0.3333, 0.1667, 0.414], ["N", 0.5, 0.5, 0.414], ["N", 0.6667, 0.8333, 0.414], ["N", 0.5, 0.0, 0.414], ["N", 0.6667, 0.3333, 0.414], ["N", 0.8333, 0.6667, 0.414], ["N", 0.8333, 0.1667, 0.414], ["Ga", 0.0, 0.5, 0.3727], ["Ga", 0.1667, 0.8333, 0.3727], ["Ga", 0.0, 0.0, 0.3727], ["Ga", 0.1667, 0.3333, 0.3727], ["Ga", 0.3333, 0.6667, 0.3727], ["Ga", 0.3333, 0.1667, 0.3727], ["Ga", 0.5, 0.5, 0.3727], ["Ga", 0.6667, 0.8333, 0.3727], ["Ga", 0.5, 0.0, 0.3727], ["Ga", 0.6667, 0.3333, 0.3727], ["Ga", 0.8333, 0.6667, 0.3727], ["Ga", 0.8333, 0.1667, 0.3727], ["N", 0.1667, 0.6667, 0.3592], ["N", 0.3333, 1.0, 0.3592], ["N", 0.1667, 0.1667, 0.3592], ["N", 0.3333, 0.5, 0.3592], ["N", 0.5, 0.8333, 0.3592], ["N", 0.5, 0.3333, 0.3592], ["N", 0.6667, 0.6667, 0.3592], ["N", 0.8333, 1.0, 0.3592], ["N", 0.6667, 0.1667, 0.3592], ["N", 0.8333, 0.5, 0.3592], ["N", 0.0, 0.8333, 0.3592], ["N", 1.0, 0.3333, 0.3592], ["H", 0.3333, 1.0, 0.3377], ["H", 0.1667, 0.1667, 0.3377], ["H", 0.3333, 0.5, 0.3377], ["H", 0.5, 0.8333, 0.3377], ["H", 0.6667, 0.6667, 0.3377], ["H", 0.6667, 0.1667, 0.3377], ["H", 0.8333, 0.5, 0.3377], ["H", 0.0, 0.8333, 0.3377], ["H", 1.0, 0.3333, 0.3377], ["Ga", 0.0014, 0.5005, 0.0002], ["Ga", 0.1665, 0.8355, 0.0068], ["Ga", 0.0037, 0.0068, 0.9989], ["Ga", 0.1595, 0.3296, 0.0005], ["Ga", 0.3345, 0.6671, 0.0017], ["Ga", 0.3332, 0.1744, 0.9968], ["Ga", 0.4977, 0.5018, 0.0078], ["Ga", 0.6629, 0.8337, 0.9983], ["Ga", 0.4928, 0.9922, 0.001], ["Ga", 0.6679, 0.3404, 0.9989], ["Ga", 0.8316, 0.6671, 0.003], ["Ga", 0.8291, 0.1662, 0.9899], ["N", 0.168, 0.6692, 0.0146], ["N", 0.3313, 0.0066, 0.0133], ["N", 0.1688, 0.1685, 0.0136], ["N", 0.3281, 0.4964, 0.0149], ["N", 0.5001, 0.8317, 0.0149], ["N", 0.4997, 0.3348, 0.0138], ["N", 0.6644, 0.6693, 0.0148], ["N", 0.8325, 0.0022, 0.0109], ["N", 0.6622, 0.1672, 0.0108], ["N", 0.8348, 0.5008, 0.0141], ["N", 0.0003, 0.8376, 0.0143], ["N", 0.9925, 0.3298, 0.0125], ["Ga", 0.1663, 0.6654, 0.0557], ["Ga", 0.335, 0.0031, 0.055], ["Ga", 0.1672, 0.1667, 0.0543], ["Ga", 0.3306, 0.4988, 0.0559], ["Ga", 0.5011, 0.8335, 0.0552], ["Ga", 0.5002, 0.3313, 0.0552], ["Ga", 0.6674, 0.6692, 0.0559], ["Ga", 0.8332, 0.002, 0.0527], ["Ga", 0.6684, 0.1672, 0.0527], ["Ga", 0.8334, 0.4989, 0.0549], ["Ga", 0.9993, 0.8351, 0.0556], ["Ga", 0.997, 0.3309, 0.0535], ["N", 0.0, 0.5, 0.0683], ["N", 0.1667, 0.8333, 0.0683], ["N", 0.0, 0.0, 0.0683], ["N", 0.1667, 0.3333, 0.0683], ["N", 0.3333, 0.6667, 0.0683], ["N", 0.3333, 0.1667, 0.0683], ["N", 0.5, 0.5, 0.0683], ["N", 0.6667, 0.8333, 0.0683], ["N", 0.5, 0.0, 0.0683], ["N", 0.6667, 0.3333, 0.0683], ["N", 0.8333, 0.6667, 0.0683], ["N", 0.8333, 0.1667, 0.0683], ["Ga", 0.0, 0.5, 0.1096], ["Ga", 0.1667, 0.8333, 0.1096], ["Ga", 0.0, 0.0, 0.1096], ["Ga", 0.1667, 0.3333, 0.1096], ["Ga", 0.3333, 0.6667, 0.1096], ["Ga", 0.3333, 0.1667, 0.1096], ["Ga", 0.5, 0.5, 0.1096], ["Ga", 0.6667, 0.8333, 0.1096], ["Ga", 0.5, 0.0, 0.1096], ["Ga", 0.6667, 0.3333, 0.1096], ["Ga", 0.8333, 0.6667, 0.1096], ["Ga", 0.8333, 0.1667, 0.1096], ["N", 0.1667, 0.6667, 0.1231], ["N", 0.3333, 1.0, 0.1231], ["N", 0.1667, 0.1667, 0.1231], ["N", 0.3333, 0.5, 0.1231], ["N", 0.5, 0.8333, 0.1231], ["N", 0.5, 0.3333, 0.1231], ["N", 0.6667, 0.6667, 0.1231], ["N", 0.8333, 1.0, 0.1231], ["N", 0.6667, 0.1667, 0.1231], ["N", 0.8333, 0.5, 0.1231], ["N", 0.0, 0.8333, 0.1231], ["N", 1.0, 0.3333, 0.1231], ["Ga", 0.1667, 0.6667, 0.1644], ["Ga", 0.3333, 1.0, 0.1644], ["Ga", 0.1667, 0.1667, 0.1644], ["Ga", 0.3333, 0.5, 0.1644], ["Ga", 0.5, 0.8333, 0.1644], ["Ga", 0.5, 0.3333, 0.1644], ["Ga", 0.6667, 0.6667, 0.1644], ["Ga", 0.8333, 1.0, 0.1644], ["Ga", 0.6667, 0.1667, 0.1644], ["Ga", 0.8333, 0.5, 0.1644], ["Ga", 0.0, 0.8333, 0.1644], ["Ga", 1.0, 0.3333, 0.1644], ["N", 0.0, 0.5, 0.1779], ["N", 0.1667, 0.8333, 0.1779], ["N", 0.0, 0.0, 0.1779], ["N", 0.1667, 0.3333, 0.1779], ["N", 0.3333, 0.6667, 0.1779], ["N", 0.3333, 0.1667, 0.1779], ["N", 0.5, 0.5, 0.1779], ["N", 0.6667, 0.8333, 0.1779], ["N", 0.5, 0.0, 0.1779], ["N", 0.6667, 0.3333, 0.1779], ["N", 0.8333, 0.6667, 0.1779], ["N", 0.8333, 0.1667, 0.1779], ["Ga", 0.0, 0.5, 0.2192], ["Ga", 0.1667, 0.8333, 0.2192], ["Ga", 0.0, 0.0, 0.2192], ["Ga", 0.1667, 0.3333, 0.2192], ["Ga", 0.3333, 0.6667, 0.2192], ["Ga", 0.3333, 0.1667, 0.2192], ["Ga", 0.5, 0.5, 0.2192], ["Ga", 0.6667, 0.8333, 0.2192], ["Ga", 0.5, 0.0, 0.2192], ["Ga", 0.6667, 0.3333, 0.2192], ["Ga", 0.8333, 0.6667, 0.2192], ["Ga", 0.8333, 0.1667, 0.2192], ["N", 0.1667, 0.6667, 0.2327], ["N", 0.3333, 1.0, 0.2327], ["N", 0.1667, 0.1667, 0.2327], ["N", 0.3333, 0.5, 0.2327], ["N", 0.5, 0.8333, 0.2327], ["N", 0.5, 0.3333, 0.2327], ["N", 0.6667, 0.6667, 0.2327], ["N", 0.8333, 1.0, 0.2327], ["N", 0.6667, 0.1667, 0.2327], ["N", 0.8333, 0.5, 0.2327], ["N", 0.0, 0.8333, 0.2327], ["N", 1.0, 0.3333, 0.2327], ["H", 0.3333, 1.0, 0.2542], ["H", 0.1667, 0.1667, 0.2542], ["H", 0.3333, 0.5, 0.2542], ["H", 0.5, 0.8333, 0.2542], ["H", 0.6667, 0.6667, 0.2542], ["H", 0.6667, 0.1667, 0.2542], ["H", 0.8333, 0.5, 0.2542], ["H", 0.0, 0.8333, 0.2542], ["H", 1.0, 0.3333, 0.2542], ["N", 0.4955, 0.3943, 0.7886], ["Y", 0.8284, 0.5895, 0.8166], ["O", 0.3234, 0.9722, 0.6778], ["O", 0.928, 0.4814, 0.898], ["Y", 0.8467, 0.8435, 0.9407], ["O", 0.3334, 0.2478, 0.7274], ["Lu", 0.7112, 0.3805, 0.8785], ["O", 0.2148, 0.1347, 0.8201], ["O", 0.1543, 0.9915, 0.7565], ["O", 0.3174, 0.7853, 0.7947], ["O", 0.6693, 0.5211, 0.8511], ["O", 0.9995, 0.0081, 0.6327], ["Lu", 0.4858, 0.069, 0.8767], ["O", 0.3136, 0.6366, 0.6306], ["O", 0.6737, 0.4793, 0.7393], ["Lu", 0.7357, 0.1691, 0.7087], ["Lu", 0.6029, 0.8134, 0.711], ["O", 0.9627, 0.6929, 0.8547], ["Lu", 0.1775, 0.499, 0.9395], ["Lu", 0.3687, 0.5323, 0.6621], ["O", 0.6346, 0.0206, 0.6752], ["O", 0.9665, 0.755, 0.9132], ["O", 0.7717, 0.8669, 0.8994], ["Lu", 0.7382, 0.1909, 0.8269], ["O", 0.7506, 0.1984, 0.8704], ["Lu", 0.1697, 0.0033, 0.6528], ["O", 0.5404, 0.5521, 0.6866], ["Y", 0.7044, 0.8469, 0.8313], ["Lu", 0.9504, 0.5927, 0.6523], ["O", 0.6457, 0.8079, 0.96], ["N", 0.5248, 0.2406, 0.9038], ["O", 0.829, 0.6764, 0.9656], ["O", 0.0989, 0.2492, 0.7576], ["Lu", 0.912, 0.8226, 0.7064], ["O", 0.4479, 0.9443, 0.6291], ["Lu", 0.4593, 0.3475, 0.833], ["O", 0.1475, 0.3215, 0.9624], ["O", 0.4493, 0.9473, 0.9639], ["Lu", 0.0772, 0.1893, 0.8465], ["N", 0.0136, 0.7718, 0.7994], ["O", 0.6552, 0.9924, 0.7362], ["O", 0.801, 0.3812, 0.8012], ["Lu", 0.2545, 0.602, 0.7186], ["O", 0.9461, 0.2272, 0.8173], ["Lu", 0.1075, 0.6681, 0.8826], ["O", 0.357, 0.157, 0.633], ["Lu", 0.2973, 0.7808, 0.6583], ["O", 0.3335, 0.4204, 0.9164], ["Y", 0.1096, 0.9078, 0.8349], ["Y", 0.2697, 0.2066, 0.7742], ["Lu", 0.8155, 0.7133, 0.8817], ["O", 0.2823, 0.8913, 0.86], ["O", 0.8488, 0.3803, 0.6837], ["O", 0.7604, 0.832, 0.682], ["Y", 0.8676, 0.5448, 0.9375], ["O", 0.29, 0.3653, 0.8517], ["O", 0.546, 0.2037, 0.7002], ["Lu", 0.6843, 0.6435, 0.6523], ["O", 0.2062, 0.5978, 0.8533], ["O", 0.9288, 0.9453, 0.844], ["Lu", 0.9058, 0.5235, 0.7196], ["O", 0.8454, 0.6375, 0.6845], ["O", 0.5631, 0.2277, 0.8417], ["O", 0.0268, 0.5293, 0.9622], ["O", 0.6092, 0.9683, 0.8158], ["O", 0.8122, 0.3166, 0.7448], ["Lu", 0.32, 0.0351, 0.7215], ["Lu", 0.4758, 0.8098, 0.9354], ["O", 0.3535, 0.2116, 0.9586], ["Y", 0.148, 0.7557, 0.7666], ["O", 0.4588, 0.6691, 0.7445], ["O", 0.7616, 0.7924, 0.7396], ["O", 0.4865, 0.5007, 0.6306], ["Y", 0.1673, 0.1931, 0.9316], ["O", 0.0268, 0.014, 0.9602], ["Lu", 0.3406, 0.5413, 0.8759], ["O", 0.1101, 0.628, 0.6874], ["Lu", 0.5145, 0.1104, 0.658], ["O", 0.3349, 0.6415, 0.9644], ["Lu", 0.9348, 0.8593, 0.77], ["N", 0.5636, 0.9896, 0.9081], ["O", 0.1238, 0.8011, 0.6335], ["Lu", 0.8006, 0.9992, 0.6542], ["N", 0.1993, 0.4057, 0.6909], ["Y", 0.5873, 0.1421, 0.9422], ["O", 0.5058, 0.7085, 0.8516], ["O", 0.8624, 0.1859, 0.6308], ["Lu", 0.1192, 0.2111, 0.7132], ["Lu", 0.5241, 0.3801, 0.7076], ["O", 0.9183, 0.1535, 0.692], ["O", 0.6854, 0.8143, 0.6287], ["Lu", 0.3683, 0.7836, 0.8357], ["Y", 0.4919, 0.9259, 0.7669], ["O", 0.6953, 0.5364, 0.9092], ["O", 0.2806, 0.6594, 0.9082], ["N", 0.7996, 0.1558, 0.9509], ["N", 0.7632, 0.5309, 0.6247], ["Y", 0.8031, 0.0888, 0.9045], ["O", 0.3183, 0.8441, 0.7352], ["O", 0.0819, 0.5412, 0.7499], ["O", 0.7318, 0.7268, 0.7978], ["O", 0.0391, 0.1719, 0.8933], ["Lu", 0.6315, 0.3167, 0.7694], ["Lu", 0.5933, 0.6034, 0.7633], ["Y", 0.0022, 0.3443, 0.6637], ["O", 0.1083, 0.0149, 0.6955], ["O", 0.0193, 0.48, 0.6282], ["O", 0.4684, 0.1116, 0.7621], ["Y", 0.9776, 0.3422, 0.7742], ["Lu", 0.5076, 0.387, 0.93], ["O", 0.9643, 0.723, 0.7401], ["O", 0.4078, 0.7165, 0.6864], ["O", 0.6629, 0.368, 0.9602]]}, "definitions": "The barrier for holes is the channel's valence edge less the insulator's, and that for electrons is the insulator's conduction edge less the channel's. By our own rule, the glass's valence edge passes over one filled level for every 20 anions, which in oxides usually puts it 0.2 to 0.7 eV under the highest, and with nitrogen can put it further. Its conduction edge passes over up to as many empty levels that are spread over fewer than ten atoms.", "run_times": ["r²SCAN and HSE06 on the channel's crystal (4 atoms): 11 s on 16 vCPUs (Intel Xeon).", "melt, quench and vibrations of the glass with PET-MAD, 6 runs (97 atoms): 1,347 to 1,767 s each on 4 vCPUs (AMD EPYC).", "r²SCAN relaxation of the glass in the DFT code, 6 runs (97 atoms): 278 to 1,347 s each on 16 vCPUs (Intel Xeon).", "levels of the glass in the DFT code, once with HSE06 and twice with dielectric-dependent PBE0, 6 runs (97 atoms): 680 to 1,071 s each on 16 vCPUs (Intel Xeon).", "melt and quench of the insulator on the channel with PET-MAD, 10 runs (281 atoms): 1,220 to 1,820 s each on 16 vCPUs (AMD EPYC).", "r²SCAN relaxation of the stack in the DFT code, 10 runs (371 atoms): 528 to 1,780 s each on 16 vCPUs (Intel Xeon)."]}